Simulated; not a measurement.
{"formula": "K3Tb2BiTe6", "space_group": "C2/m", "property": "effective masses", "method": {"name": "r²SCAN+rVV10 without spin–orbit coupling or phonons, as the bare bands' conductivity masses, averaged over each edge's carriers at 300 K", "program": "Our DFT code and BoltzTraP2 26.3.1", "known_error": "Without spin–orbit coupling, masses in compounds of Tl, Pb, Bi, Po or At can be far off, and in our tests on two lead chalcogenides were about four times the measured ones or more."}, "notes": ["A carrier's mass is the harmonic mean over directions.", "The distance to the next band is the least at one k-point, among the states within 0.1 eV of the edge.", "Spin–orbit coupling on its heavy atoms can change the masses markedly.", "Real 4f levels, which are left out, can lie within the gap, and then take the place of a band edge.", "Coordinates of k are in the reciprocal axes of the conventional cell.", "The remaining notes are on the crystal's structure and ground state.", "Tb is calculated as trivalent, with its 4f electrons held in the core, so their moment and levels are left out. Its PAW file is pslibrary's, regenerated with an added f projector that was set by agreement with VASP.", "Without spin–orbit coupling, the gap in r²SCAN+rVV10 of a compound of Pb, Bi or Po can be far wider than the real one, as it is in PbTe and Bi₂Te₃.", "With spin–orbit coupling a gap in r²SCAN+rVV10 is usually too narrow, so it needn't be nearer the real one than the gap without.", "The ground state's values with spin–orbit coupling are our DFT code's without it, plus the changes that VASP finds in r²SCAN, since our DFT code can't add it with our PAW files that hold 4f electrons in the core."], "caution": "The crystal's structure or ground state is in some doubt; see the notes after the results.", "values": {"electron_mass_mₑ": 0.98, "electron_masses_by_direction_mₑ": {"at 8° from the normal to the ab plane": 0.7, "at 8° from a": 1.1, "along b": 1.3}, "electron_density_of_states_mass_mₑ": 1.7, "effective_density_of_conduction_states_at_300_K_per_cm3": 5.5e+19, "conduction_bottom_at": "zone-boundary point k = (0, 1, 0)", "distance_to_the_next_conduction_band_eV": 0.1, "hole_mass_mₑ": 1.8, "hole_masses_by_direction_mₑ": {"along a": 1.4, "along b": 1.4, "normal to the ab plane": 3.9}, "hole_density_of_states_mass_mₑ": 3.5, "effective_density_of_valence_states_at_300_K_per_cm3": 1.6e+20, "valence_top_at": "near k = (0.09, 0, −0.04)", "distance_to_the_next_valence_band_eV": 0.0}, "structure": {"cell": {"a": 7.798, "b": 13.504, "c": 8.506, "beta": 107.79}, "sites": [["K", "2a", 0, 0, 0], ["K", "4g", 0, 0.3352, 0], ["Tb", "4h", 0, 0.1669, 0.5], ["Bi", "2d", 0, 0.5, 0.5], ["Te", "4i", 0.2335, 0, 0.7122], ["Te", "8j", 0.2396, 0.3315, 0.7131]], "relaxed_in": "r²SCAN+rVV10", "starting_structure": "a calculated one from the Alexandria database"}, "ground_state": {"method": "r²SCAN+rVV10", "program": "our DFT code", "energy_above_hull_meV_per_atom": 4, "magnetic_order_without_4f_moments": "none"}, "notes_on_the_results": {"notes": ["The remaining notes are on the crystal's structure and ground state.", "The ground state's band edges weren't searched for again with spin–orbit coupling, so its gap with that may be too wide."]}, "run_times": {"this_property": ["Our DFT code, r²SCAN+rVV10 single point with band energies, 5 runs (12 atoms, 3×3×3 k-mesh): from 5 s (bands at 46 k-points) to 35 s (bands at 280 k-points) on 16 vCPUs, summing to 1.9 min.", "Our DFT code, r²SCAN+rVV10 single point with band energies (12 atoms, 3×3×3 k-mesh, bands at 1 k-point): 19 s on 4 vCPUs (Intel Xeon).", "BoltzTraP2, band interpolation and Boltzmann transport (12 atoms, 7 bands, 546 irreducible k-points): 4 s on 4 vCPUs (AMD EPYC).", "Together these used 32 vCPU-minutes."]}}